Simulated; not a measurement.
{"formula": "La2TiRh3Ge4", "space_group": "P-4m2", "property": "Bader charges", "method": {"name": "r²SCAN, with Bader's analysis of the density", "program": "our DFT code", "known_error": "In our tests on over 100 crystals, our DFT code's and VASP's mean charges of an element differed by 0.01 e in the median, and by about 0.3 e at most, in perchlorates, where our DFT code's match a calculation with all the electrons."}, "notes": ["Sites are numbered by element in the order of the structure's list, and are given only where an element's atoms differ by 0.05 e or more.", "A Bader charge is not an oxidation state: in a salt it's usually smaller, and in an alloy it also counts how the atoms share the space.", "Our own script averages the atoms' charges, and gives any maximum of the density on a bond between two like atoms of a non-metal or metalloid to those atoms.", "Electrons between the atoms, as in an electride, count as an atom's unless the density has a maximum there."], "structure": {"cell": {"a": 4.251, "c": 10.617}, "sites": [["La", "2g", 0, 0.5, 0.2598], ["Ti", "1a", 0, 0, 0], ["Rh", "1b", 0.5, 0.5, 0], ["Rh", "2g", 0, 0.5, 0.6197], ["Ge", "1c", 0.5, 0.5, 0.5], ["Ge", "1d", 0, 0, 0.5], ["Ge", "2g", 0, 0.5, 0.8587]], "relaxed_in": "r²SCAN", "starting_structure": "a calculated one from the Alexandria database"}, "values": {"mean_charges_e": {"La": 1.57, "Ti": 1.3, "Rh": -0.97, "Ge": -0.38}, "charges_of_unlike_sites_e": {"Ge1": 0.09, "Ge2": 0.1, "Ge3": -0.86}, "mean_basin_volumes_Å3": {"La": 21.2, "Ti": 12.0, "Rh": 21.0, "Ge": 18.6}}, "ground_state": {"method": "r²SCAN", "program": "our DFT code", "energy_above_hull_meV_per_atom": 67, "magnetic_order": "none"}, "run_times": {"this_property": ["Our DFT code, r²SCAN single point with Bader charges (10 atoms, 432 k-points): 43 s on 4 vCPUs (AMD EPYC)."]}}